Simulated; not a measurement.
{"formula": "KH3As4O12", "space_group": "P1", "property": "band gap", "method": {"name": "HSE06, without phonons or spin–orbit coupling, but for the values that name the coupling", "program": "dft", "known_error": "In our tests on crystals other than halides to which it gave 4 to 6 eV, HSE06 missed 14 measured band gaps by 0.4 eV on average, nearly always too narrow, and 28 edges of absorption by as much, either way."}, "notes": ["Coordinates of k are in the reciprocal axes of the conventional cell."], "values": {"band_gap_eV": 5.17, "gap_type": "indirect", "valence_top_at": "zone-boundary point k = (0, 0, 0.5)", "conduction_bottom_at": "Γ", "least_direct_gap_eV": 5.2, "least_direct_gap_at": "Γ", "band_gap_with_spin_orbit_eV": 5.17}, "structure": {"cell": {"a": 5.168, "b": 6.985, "c": 7.617, "alpha": 63.48, "beta": 79.33, "gamma": 84.58}, "sites": [["K", "1a", 0.0057, -0.0089, 0.003], ["H", "1a", 0.4918, 0.3486, 0.7189], ["H", "1a", 0.5012, 0.6593, 0.2828], ["H", "1a", 0.9745, 0.4965, 0.982], ["As", "1a", 0.1517, 0.3339, 0.31], ["As", "1a", 0.3991, 0.8847, 0.4266], ["As", "1a", 0.5927, 0.1294, 0.5696], ["As", "1a", 0.8375, 0.6839, 0.6813], ["O", "1a", 0.0965, 0.5476, 0.1085], ["O", "1a", 0.107, 0.7158, 0.5035], ["O", "1a", 0.2259, 0.1198, 0.2549], ["O", "1a", 0.3056, 0.9659, 0.6251], ["O", "1a", 0.418, 0.3749, 0.3941], ["O", "1a", 0.4838, 0.1932, 0.7698], ["O", "1a", 0.5066, 0.8152, 0.2298], ["O", "1a", 0.5759, 0.6325, 0.6036], ["O", "1a", 0.6912, 0.0403, 0.3753], ["O", "1a", 0.7673, 0.8887, 0.746], ["O", "1a", 0.8845, 0.4598, 0.8871], ["O", "1a", 0.8884, 0.2894, 0.4985]], "relaxed_in": "r²SCAN", "starting_structure": "a calculated one from the Materials Project"}, "ground_state": {"method": "r²SCAN", "program": "dft", "energy_above_hull_meV_per_atom": 0, "band_gap_eV": 3.89, "magnetic_order": "none"}, "notes_on_the_results": {"notes": ["Spin–orbit coupling doesn't change the gap in r²SCAN on this structure, and so is taken not to change HSE06's."]}, "run_times": {"this_property": ["HSE06 single point with band energies (20 atoms, 36 k-points, bands at 7 k-points): 22 s on 16 vCPUs (AMD EPYC).", "r²SCAN+SOC single point with band energies (20 atoms, 45 k-points, with a search for the band edges over many further k-points): 54 s on 16 vCPUs (AMD EPYC).", "Together these used 20 vCPU-minutes.", "Of these, the runs added for a study of the band edges with spin–orbit coupling (methods run: r²SCAN+SOC) used 14 vCPU-minutes.", "A calculation may also rest on runs that weren't added for it."]}}